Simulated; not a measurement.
{"property": "formation energy and charge levels of a defect in a 2D semiconductor or insulator", "host": "monolayer MoS₂ (2H)", "formula": "MoS2", "defect": "Sr on a site of Mo", "symbol": "Sr_Mo", "series": ["Atoms on a site of Mo, in monolayer MoS₂, with what is put in changing", "Monolayers with Sr on the site of a cation, with the host changing"], "method": "Plane-wave PAW DFT in our DFT code, on a free-standing monolayer that repeats only in its plane, with no symmetry and no vibrations. r²SCAN+rVV10 made 73 rough relaxations in a cell of 48 sites at one k-point, from different sites, remade bonds, random moves and net spins, and from the lowest neutral shapes among 120 relaxations in a learned potential. The search had no starts from the learned potential PET-MAD. In 3,051 other cases its starts gave a neutral form over 0.1 eV (4% of a typical gap) below the other first starts' in 1.0%, and such a form of another defect in 2.4%. That test covered only neutral states. r²SCAN+rVV10 relaxed the lowest few at each charge in the main cell of 108 sites at Γ, and HSE06, which has no dispersion here, relaxed the lowest few of those, and each charge's shape at the next. r²SCAN+rVV10 also tried HSE06's lowest. rev-vdW-DF2 relaxed only r²SCAN+rVV10's lowest, or failing that HSE06's. Each of these three functionals has its own lattice, which is held. Forces were brought under 0.025 eV/Å. The charges from −2 to +2 were tried. The screened hybrid is a single point on HSE06's structure. It is r²SCAN with a share of exact exchange that follows the sheet's calculated screening, from 6% at short range to 100% at long range. Spin–orbit coupling is only in the values that name it, which are single points with any moment along the normal. Each listed charge's lowest state in the main cell was tested by our DFT code's search for lower electronic states. A charged cell is corrected to a lone defect by our own form of the dielectric-slab correction (after Komsa and others, Phys. Rev. X 4, 031044), with r²SCAN+rVV10's static polarisabilities and the far atoms' potentials.", "lab_check_and_known_error": "This kind missed its lab check for levels, sites and ionisation energies, and passed it for the type of doping. The levels were measured by tunnelling in Mo and W dichalcogenides on substrates, while these sheets are free, and are themselves uncertain by 0.1 to 0.35 eV. With spin–orbit shifts added, HSE06's one-electron levels missed 21 measured depths by 0.30 eV on average (14% of the gap, against a mark of 10%), mostly by being shallower, and ordered 87% of clearly different pairs rightly. Its charge transition levels missed 12 by 0.29 eV (15%), the screened hybrid's by 0.27 (14%), and both ordered only 55% rightly. HSE06 had the measured type of doping in 24 of 26 cases, and the site, shape or spin in 10 of 14, some of them measured on thicker crystals, and two hosts' ionisation energies missed by 3% on average. Before doubtful measurements were set aside those were 25 of 29, 10 of 15 and, for three hosts, 6%. No formation energy was checked against a measurement. In r²SCAN+rVV10, and mostly in Mo and W dichalcogenides, a cell about twice as large moved formation energies and levels by 0.02 eV on average (under 1% of the mean energy or gap), though a shallow carrier's can move by 0.2. In that functional VASP repeated 49 formation energies to 0.02 eV on average (0.7% of their mean size), and 99 levels to under 0.01 eV (0.3% of the gap). In 59 cases from across this kind, a search with three times the starts found an HSE06 state that was over 0.1 eV lower (4% of a typical gap) at 10 of 195 charges, by up to 0.85 eV, though at none in a Mo or W dichalcogenide.", "definitions": "A defect counts as named while its guests stay near their sites and no other atom leaves its own by most of a bond. Other defects of the same atoms, such as swaps, weren't searched in full. Charge transition levels are thermodynamic, between the lowest shapes and spins found at each charge, and include the weakly screened energy of charging a sheet in vacuum. Of the band gaps, only the screened hybrid's and G₀W₀'s have that energy too, so a level just beyond another method's edge (a negative depth) can be inside a free sheet's gap. The screened hybrid's depths can be a few tenths of an eV too large, as its gap is mostly wider than G₀W₀'s and lacks spin–orbit coupling. A substrate or a dielectric would narrow the gap, and make donors and acceptors shallower. A carrier spreads over the cell if its mean weight on the outer half of the atoms is over 60% of that on all. A charge that is only such a carrier isn't counted, and a method that doesn't hold a charge has no value for its levels. A defect that is positive at mid-gap acts as a donor, and one that is negative as an acceptor, while a neutral one may still be a deep trap. There two charges are given where a level lies within 0.1 eV, and a neutral defect's spread carrier counts as given up. The screening length is 2π times the in-plane polarisability. One-electron levels are Kohn–Sham eigenvalues above that method's valence band, aligned by the far atoms with no charge correction. They're among the ten bands on either side of the last filled one, less those that spread over the cell. Without spin or spin–orbit coupling each holds two electrons. HSE06's solid reservoirs have r²SCAN+rVV10's cells, which are scaled to its own minimum unless they hold layers, chains or molecules. In a limit that is rich in one of the host's elements, the monolayer sets the other's, and no further compound is considered. A method in which the monolayer is unstable against its elements has no such limits. Heights count from the bent sheet, and nearest atoms are in Å from the defect's middle, with z along the normal. Moments are Hirshfeld's. A small v is a vacancy.", "notes": ["Sr_Mo(-2) has opposed moments in HSE06, which favours them, so it may be a broken-symmetry stand-in for the true spin state. Its largest moment is 0.3 μB there, and 0.0 in r²SCAN+rVV10.", "In HSE06 the level to the charge +2 lies well inside the valence band, and isn't listed.", "In HSE06 the charge +1 is stable over less than 0.15 eV, which is within the method's error.", "In HSE06 the charge -2 is stable over less than 0.15 eV, which is within the method's error."], "host_values": {"lattice_constants_Å": {"HSE06": [3.15], "r²SCAN+rVV10": [3.172], "rev-vdW-DF2": [3.17]}, "bonds_in_HSE06_Å": {"Mo–S": [2.39]}, "band_gap_eV": {"HSE06": 2.22, "screened hybrid": 2.75, "r²SCAN+rVV10": 1.77, "rev-vdW-DF2": 1.73, "r²SCAN+rVV10 with spin–orbit coupling": 1.73, "G₀W₀ from r²SCAN, on HSE06's structure": 2.49}, "valence_band_from_the_vacuum_eV": {"HSE06": -6.38, "screened hybrid": -6.66, "r²SCAN+rVV10": -6.16, "rev-vdW-DF2": -6.16, "r²SCAN+rVV10 with spin–orbit coupling": -6.12}, "static_screening_length_in_r²SCAN+rVV10_Å": 42.2, "formation_energy_eV_per_formula_unit": {"HSE06": -2.92, "r²SCAN+rVV10": -2.78, "rev-vdW-DF2": -2.68}}, "formation_energy_when_neutral_eV": {"from fcc Sr and bcc Mo": {"HSE06": 5.0, "r²SCAN+rVV10": 4.16, "rev-vdW-DF2": 4.19}, "on the two limits": "They are lower bounds, since a guest's own compounds with the host's elements may form first, which can raise them by several eV.", "Mo-rich, with Sr from fcc Sr": {"HSE06": 5.0, "r²SCAN+rVV10": 4.16, "rev-vdW-DF2": 4.19}, "S-rich, with Sr from fcc Sr": {"HSE06": 2.08, "r²SCAN+rVV10": 1.39, "rev-vdW-DF2": 1.52}}, "charge_with_the_Fermi_level_at_mid_gap": {"HSE06": "0 or -1", "screened hybrid": "0 or -1", "r²SCAN+rVV10": "0 or -1", "rev-vdW-DF2": "0 or -1"}, "charges_stable_within_the_gap": {"HSE06": [1, 0, -1, -2], "screened hybrid": [1, 0, -1, -2]}, "charge_transition_levels": [{"transition": "(+1/0)", "from_the_vacuum_eV": {"HSE06": -6.27, "screened hybrid": -6.25, "r²SCAN+rVV10": -6.25, "rev-vdW-DF2": -6.2, "r²SCAN+rVV10 with spin–orbit coupling": -6.24}, "above_the_valence_band_eV": {"HSE06": 0.11, "screened hybrid": 0.41, "r²SCAN+rVV10": -0.09, "rev-vdW-DF2": -0.04, "r²SCAN+rVV10 with spin–orbit coupling": -0.11}, "below_the_conduction_band_eV": {"HSE06": 2.11, "screened hybrid": 2.35, "r²SCAN+rVV10": 1.86, "rev-vdW-DF2": 1.77, "r²SCAN+rVV10 with spin–orbit coupling": 1.84}}, {"transition": "(0/-1)", "from_the_vacuum_eV": {"HSE06": -5.29, "screened hybrid": -5.29, "r²SCAN+rVV10": -5.28, "rev-vdW-DF2": -5.33, "r²SCAN+rVV10 with spin–orbit coupling": -5.28}, "above_the_valence_band_eV": {"HSE06": 1.08, "screened hybrid": 1.37, "r²SCAN+rVV10": 0.88, "rev-vdW-DF2": 0.83, "r²SCAN+rVV10 with spin–orbit coupling": 0.84}, "below_the_conduction_band_eV": {"HSE06": 1.14, "screened hybrid": 1.39, "r²SCAN+rVV10": 0.89, "rev-vdW-DF2": 0.9, "r²SCAN+rVV10 with spin–orbit coupling": 0.89}}, {"transition": "(-1/-2)", "from_the_vacuum_eV": {"HSE06": -4.29, "screened hybrid": -4.31, "r²SCAN+rVV10": -4.38, "rev-vdW-DF2": -4.48, "r²SCAN+rVV10 with spin–orbit coupling": -4.38}, "above_the_valence_band_eV": {"HSE06": 2.08, "screened hybrid": 2.35, "r²SCAN+rVV10": 1.78, "rev-vdW-DF2": 1.68, "r²SCAN+rVV10 with spin–orbit coupling": 1.74}, "below_the_conduction_band_eV": {"HSE06": 0.14, "screened hybrid": 0.41, "r²SCAN+rVV10": -0.01, "rev-vdW-DF2": 0.05, "r²SCAN+rVV10 with spin–orbit coupling": -0.01}}], "agreement_of_the_methods": "HSE06, r²SCAN+rVV10 and rev-vdW-DF2 agree on the sign of the formation energy from the elements, and span 0.84 eV, or 17% of the largest. HSE06, screened hybrid, r²SCAN+rVV10 and rev-vdW-DF2 agree on its charge at mid-gap, though a level lies close to there. From the vacuum, the 4 functionals' (+1/0) levels span 0.07 eV, or 3% of HSE06's gap. From the vacuum, the 4 functionals' (0/-1) levels span 0.05 eV, or 2% of HSE06's gap. From the vacuum, the 4 functionals' (-1/-2) levels span 0.19 eV, or 9% of HSE06's gap.", "states": [{"charge": 1, "method": "HSE06", "net_spin_μB": 1, "structure": "One Sr lies 0.78 Å along the normal from a site of Mo, with 6 S at 2.64 (×3), 2.90 (×2) and 2.93 Å and 6 Mo at 3.40 (×3) and 3.41 (×3) Å. The sheet bends by 0.2 Å across the cell.", "largest_moments_μB": ["Mo 0.33", "Mo 0.31", "Mo 0.12", "Mo 0.10"], "Bader_charges_e": ["Sr +1.36"], "one_electron_levels_in_the_gap_eV": {"HSE06": ["0.17: up, filled, 65% on Mo, 33% on S", "0.73: up, empty, 62% on Mo, 35% on S", "1.11: up, empty, 54% on Mo, 43% on S", "1.84: up, empty, 72% on Mo, 27% on S", "0.81: down, empty, 64% on Mo, 33% on S", "0.93: down, empty, 64% on Mo, 32% on S", "1.43: down, empty, 57% on Mo, 39% on S", "2.15: down, empty, 73% on Mo, 26% on S"], "r²SCAN+rVV10 with spin–orbit coupling": ["0.11: filled", "0.32: empty", "0.39: empty", "0.48: empty", "0.68: empty", "0.89: empty", "1.35: empty", "1.59: empty"]}, "charge_correction_eV": 0.75, "nearest_atoms": ["Sr 0.00 0.00 -0.96", "S -1.67 -0.98 1.20", "S 1.66 -0.98 1.21", "S -0.01 1.94 1.23", "S 2.10 -1.26 -1.95", "S -2.11 -1.25 -1.95", "S -0.01 2.46 -1.95", "Mo -3.31 -0.13 -0.19", "Mo -1.70 -2.86 -0.22", "Mo 3.30 -0.14 -0.18", "Mo 1.69 -2.87 -0.22", "Mo 1.57 2.92 -0.19", "Mo -1.59 2.91 -0.20", "S 3.12 1.79 -1.68", "S -3.14 1.80 -1.68"]}, {"charge": 0, "method": "HSE06", "net_spin_μB": 2, "structure": "One Sr lies 0.37 Å along the normal from a site of Mo, with 6 S at 2.67 (×3) and 2.80 (×3) Å and 6 Mo at 3.34 Å.", "largest_moments_μB": ["Mo 0.29", "Mo 0.29", "Mo 0.29", "Mo 0.29", "Mo 0.28", "Mo 0.28", "Sr 0.09"], "Bader_charges_e": ["Sr +1.33"], "one_electron_levels_in_the_gap_eV": {"HSE06": ["0.23 (×2): up, filled, 66% on Mo, 31% on S", "1.02: up, empty, 49% on Mo, 47% on S, 5% on Sr", "1.77: up, empty, 71% on Mo, 28% on S", "1.10 (×2): down, empty, 66% on Mo, 30% on S", "1.62: down, empty, 56% on Mo, 39% on S"], "r²SCAN+rVV10 with spin–orbit coupling": ["0.12: filled", "0.21: filled", "0.58: empty", "0.63: empty", "0.67: empty", "1.06: empty", "1.37: empty"]}, "nearest_atoms": ["Sr 0.00 0.00 -0.49", "S 0.00 2.06 1.40", "S -1.78 -1.03 1.41", "S 1.78 -1.03 1.41", "S 2.02 -1.16 -1.80", "S -2.02 -1.16 -1.80", "S 0.00 2.33 -1.80", "Mo -3.32 -0.09 -0.11", "Mo -1.58 2.92 -0.11", "Mo 1.58 2.92 -0.11", "Mo -1.73 -2.83 -0.11", "Mo 1.73 -2.83 -0.11", "Mo 3.31 -0.09 -0.11"], "next_states_found": [{"higher_by_eV": {"HSE06": 0.05}, "net_spin_μB": 0, "structure": "One Sr lies 0.46 Å along the normal from a site of Mo, with 6 S at 2.66 (×3) and 2.82 (×3) Å and 6 Mo at 3.34 (×4) and 3.36 (×2) Å. The sheet bends by 0.1 Å across the cell. Its moments are opposed (a broken-symmetry state), so this isn't a true gap between multiplets."}, {"higher_by_eV": {"HSE06": 0.21}, "net_spin_μB": 0, "structure": "One Sr lies 0.64 Å along the normal and 0.10 Å sideways from a site of Mo, with 7 S at 2.64 (×3), 2.84, 2.86 (×2) and 3.54 Å and 6 Mo at 3.32 (×2), 3.39 (×3) and 3.40 Å. The sheet bends by 0.2 Å across the cell."}]}, {"charge": -1, "method": "HSE06", "net_spin_μB": 1, "structure": "One Sr lies on a site of Mo, with 6 S at 2.71 Å and 6 Mo at 3.30 (×4) and 3.32 (×2) Å.", "largest_moments_μB": ["Mo 0.36", "Mo 0.36", "Mo 0.36", "Mo 0.36", "Mo -0.30", "Mo -0.30", "Sr 0.05"], "Bader_charges_e": ["Sr +1.32"], "one_electron_levels_in_the_gap_eV": {"HSE06": ["0.27: up, filled, 65% on Mo, 32% on S", "0.47: up, filled, 61% on Mo, 35% on S", "1.44: up, empty, 56% on Mo, 39% on S, 5% on Sr", "2.03: up, empty, 69% on Mo, 30% on S", "0.38: down, filled, 63% on Mo, 33% on S", "1.27: down, empty, 67% on Mo, 29% on S, 5% on Sr", "1.68: down, empty, 56% on Mo, 39% on S, 5% on Sr"], "r²SCAN+rVV10 with spin–orbit coupling": ["0.24: filled", "0.37: filled", "0.41: filled", "0.76: empty", "0.96: empty", "1.13: empty", "1.61: empty"]}, "charge_correction_eV": 0.77, "nearest_atoms": ["Sr 0.00 0.00 -0.01", "S -1.87 -1.12 1.61", "S 1.87 -1.12 1.61", "S 1.88 -1.12 -1.62", "S -1.88 -1.12 -1.62", "S 0.00 2.18 -1.63", "S 0.00 2.17 1.62", "Mo 1.58 2.89 0.00", "Mo -1.59 2.89 0.00", "Mo -1.70 -2.86 0.00", "Mo 1.70 -2.86 0.00", "Mo -3.30 -0.12 0.00", "Mo 3.30 -0.12 0.00"], "next_states_found": [{"higher_by_eV": {"HSE06": 0.12}, "net_spin_μB": 3, "structure": "One Sr lies on a site of Mo, with 6 S at 2.72 Å and 6 Mo at 3.31 Å."}]}, {"charge": -2, "method": "HSE06", "net_spin_μB": 0, "structure": "One Sr lies on a site of Mo, with 6 S at 2.70 Å and 6 Mo at 3.30 Å.", "largest_moments_μB": ["Mo 0.31", "Mo -0.31", "Mo 0.20", "Mo -0.19", "Mo -0.13", "Mo 0.12"], "Bader_charges_e": ["Sr +1.30"], "one_electron_levels_in_the_gap_eV": {"HSE06": ["0.58: up, filled, 62% on Mo, 34% on S", "0.73: up, filled, 65% on Mo, 30% on S", "1.60: up, empty, 54% on Mo, 41% on S, 5% on Sr", "0.58: down, filled, 62% on Mo, 34% on S", "0.73: down, filled, 65% on Mo, 30% on S", "1.59: down, empty, 54% on Mo, 41% on S, 5% on Sr"], "r²SCAN+rVV10 with spin–orbit coupling": ["0.56 (×2): filled", "0.62 (×2): filled", "1.12 (×2): empty"]}, "charge_correction_eV": 3.07, "nearest_atoms": ["Sr 0.00 0.00 0.00", "S -1.88 -1.09 -1.61", "S 0.00 2.17 -1.61", "S -1.88 -1.09 1.61", "S 0.00 2.17 1.61", "S 1.88 -1.09 1.62", "S 1.88 -1.09 -1.61", "Mo -1.60 2.89 0.00", "Mo -3.30 -0.06 0.00", "Mo 1.58 2.90 0.00", "Mo -1.72 -2.82 0.00", "Mo 1.72 -2.82 0.00", "Mo 3.30 -0.08 0.00"], "next_states_found": [{"higher_by_eV": {"HSE06": 0.18}, "net_spin_μB": 2, "structure": "One Sr lies on a site of Mo, with 6 S at 2.71 Å and 6 Mo at 3.29 (×4) and 3.31 (×2) Å."}]}], "run_times": ["r²SCAN+rVV10 single point in our DFT code (48 atoms): 16 s on 4 vCPUs (AMD EPYC).", "r²SCAN+rVV10 rough relaxations of the search, up to eight in turn, in our DFT code, 18 runs (48 atoms): 56 to 730 s each on 4 vCPUs (AMD EPYC 9755).", "relaxations with a learned potential, and not DFT (48 atoms): 3 s on one shared H100.", "r²SCAN+rVV10 single point in our DFT code, 7 runs (108 atoms): 25 to 103 s each on 16 vCPUs (AMD EPYC, AMD EPYC 9755, Intel Xeon 6975P-C).", "r²SCAN+rVV10 relaxation in our DFT code, 11 runs (108 atoms): 70 to 295 s each on 16 vCPUs (AMD EPYC 9755, Intel Xeon 6975P-C).", "HSE06 single point in our DFT code (108 atoms): 13 s on one H200.", "HSE06 relaxation in our DFT code, 15 runs (108 atoms): 12 to 61 s each on one H100.", "HSE06 search for a lower electronic state in our DFT code, 5 runs (108 atoms): 30 to 52 s each on one H100.", "r²SCAN+rVV10 search for a lower electronic state in our DFT code, 6 runs (108 atoms): 277 to 1,185 s each on 16 vCPUs (AMD EPYC 9755, Intel Xeon 6975P-C).", "screened hybrid single point in our DFT code (108 atoms): 22 s on one H200.", "screened hybrid single point with a search for a lower electronic state in our DFT code, 5 runs (108 atoms): 31 to 106 s each on one H100.", "rev-vdW-DF2 single point in our DFT code (108 atoms): 21 s on 16 vCPUs (AMD EPYC).", "rev-vdW-DF2 relaxation with a search for a lower electronic state in our DFT code, 5 runs (108 atoms): 71 to 288 s each on 16 vCPUs (AMD EPYC 9755).", "r²SCAN+rVV10 spin–orbit single point in our DFT code (108 atoms): 10 s on one H200.", "r²SCAN+rVV10 spin–orbit single point with a search for a lower electronic state in our DFT code, 5 runs (108 atoms): 15 to 54 s each on one H100."]}